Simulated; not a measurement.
{"formula": "K2Tl2SnCl6", "space_group": "C2/m", "property": "effective masses", "method": {"name": "r²SCAN+rVV10 without spin–orbit coupling or phonons, as the bare bands' conductivity masses, averaged over each edge's carriers at 300 K", "program": "The DFT code and BoltzTraP2 26.3.1", "known_error": "Without spin–orbit coupling, masses in compounds of Tl, Pb, Bi, Po or At can be far off, and in our tests on two lead chalcogenides were about four times the measured ones or more."}, "notes": ["A carrier's mass is the harmonic mean over directions.", "The distance to the next band is the least at one k-point, among the states within 0.1 eV of the edge.", "Spin–orbit coupling on its heavy atoms can change the masses markedly.", "Coordinates of k are in the reciprocal axes of the conventional cell.", "The remaining notes are on the crystal's structure and ground state.", "Without spin–orbit coupling, the gap in r²SCAN+rVV10 of a halide of Tl or Pb is typically about 10% too narrow.", "With spin–orbit coupling a gap in r²SCAN+rVV10 is usually too narrow, so it needn't be nearer the real one than the gap without."], "values": {"electron_mass_mₑ": 0.64, "electron_masses_by_direction_mₑ": {"at 11° from the normal to the ab plane": 0.45, "along b": 0.5, "at 11° from a": 2.2}, "electron_density_of_states_mass_mₑ": 0.78, "effective_density_of_conduction_states_at_300_K_per_cm3": 1.7e+19, "conduction_bottom_at": "zone-boundary point k = (0, 1, 0)", "distance_to_the_next_conduction_band_eV": 0.7, "hole_mass_mₑ": 1.9, "hole_masses_by_direction_mₑ": {"along [101]": 0.74, "along b": 4.8, "at 2° from [10−1]": 26}, "hole_density_of_states_mass_mₑ": 4.0, "effective_density_of_valence_states_at_300_K_per_cm3": 2e+20, "valence_top_at": "Γ", "distance_to_the_next_valence_band_eV": 1.05}, "structure": {"cell": {"a": 7.785, "b": 12.862, "c": 7.577, "beta": 109.17}, "sites": [["K", "4g", 0, 0.3407, 0], ["Tl", "4h", 0, 0.1794, 0.5], ["Sn", "2a", 0, 0, 0], ["Cl", "4i", 0.22, 0, 0.7634], ["Cl", "8j", 0.2271, 0.1581, 0.2208]], "relaxed_in": "r²SCAN+rVV10", "starting_structure": "a calculated one from the Alexandria database"}, "ground_state": {"method": "r²SCAN+rVV10", "program": "dft", "energy_above_hull_meV_per_atom": 50, "magnetic_order": "none"}, "run_times": {"this_property": ["r²SCAN+rVV10 single point with band energies, 5 runs (11 atoms, 3×3×3 k-mesh): from 6 s (bands at 52 k-points) to 15 s (bands at 320 k-points) on 16 vCPUs, summing to 52 s.", "BoltzTraP2, band interpolation and Boltzmann transport (11 atoms, 2 bands, 564 irreducible k-points): 4 s on 4 vCPUs (AMD EPYC).", "Together these used 14 vCPU-minutes."]}}